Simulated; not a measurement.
{"formula": "RbMg2TlBi2", "space_group": "P4mm", "property": "refractive index and optical absorption", "method": {"name": "r²SCAN+rVV10 by independent particles, moved to HSE06's gap, without excitons, local fields, phonons or spin–orbit coupling", "program": "dft", "known_error": "In our test on PbTe, whose gap spin–orbit coupling nearly closes, this method falsely made it a solar cell of 28% efficiency."}, "notes": ["The onsets share the error of HSE06's gap. In our tests on 56 compounds of Tl, Pb or Bi, HSE06 without spin–orbit coupling missed the measured gap by 0.5 eV on average, and was usually too wide.", "Coordinates of k are in the reciprocal axes of the conventional cell.", "The remaining notes are on the crystal's structure and ground state.", "Without spin–orbit coupling, the gap in r²SCAN+rVV10 of a compound of Pb, Bi or Po can be far wider than the real one, as it is in PbTe and Bi₂Te₃.", "With spin–orbit coupling a gap in r²SCAN+rVV10 is usually too narrow, so it needn't be nearer the real one than the gap without."], "caution": "Some of these results are doubtful; see the notes after them.", "structure": {"cell": {"a": 4.808, "c": 8.63}, "sites": [["Rb", "1a", 0, 0, 0], ["Mg", "2c", 0.5, 0, 0.3724], ["Tl", "1b", 0.5, 0.5, 0.7039], ["Bi", "1a", 0, 0, 0.5808], ["Bi", "1b", 0.5, 0.5, 0.1739]], "relaxed_in": "r²SCAN+rVV10", "starting_structure": "a calculated one from the Open Quantum Materials Database"}, "values": {"refractive_index_at_long_wavelengths": 3.72, "electronic_permittivity": 13.9, "refractive_index_at_589_nm": 4.82, "refractive_index_at_589_nm_by_polarisation": {"across c": 4.37, "along c": 5.61}, "birefringence_at_long_wavelengths": 0.333, "birefringence_at_589_nm": 1.243, "abbe_number": null, "onset_of_direct_absorption_at_1_per_μm_eV": 1.15, "onset_above_band_gap_eV": 0.48, "onset_of_direct_absorption_at_10_per_μm_eV": 1.43, "direct_absorption_at_589_nm_per_μm": 49, "efficiency_of_an_ideal_solar_cell_0.5_μm_thick_by_direct_absorption_percent": 15.1}, "ground_state": {"method": "r²SCAN+rVV10", "program": "dft", "energy_above_hull_meV_per_atom": 12, "magnetic_order": "none"}, "notes_on_the_results": {"notes": ["Spin–orbit coupling takes much of HSE06's gap, so this spectrum, which lacks it, may be far from the real one.", "Every transition is moved up by 0.14 eV, which makes the least direct gap 1.15 eV, as in HSE06. The band gap in HSE06 is 0.67 eV, and without phonons nothing is absorbed between the two.", "The transition across r²SCAN+rVV10's least direct gap, at a point near k = (0.17, 0.04, 0.5), is allowed: its Kane energy 2|p|²/m is 1.10 eV, as a mean over polarisations (1.2 across c and 0.87 along c).", "Up to 8 eV, the mean ε₂, smoothed by 0.1 eV, has a peak of 24 at 2.3 eV.", "Light of 589 nm lies above the direct gap, so the index there is the real part of a complex one, which we haven't tested and which can change fast with the wavelength. The mean index doesn't rise from 656 nm to 486, where it is 4.89 and 3.50, so it has no Abbe number.", "Sunlight (AM1.5G) offers 61.1 mA/cm² above the band gap of 0.67 eV, of which a film 500 nm thick on a mirror, with no reflection at its front, absorbs 42.4 by direct transitions. With only the radiative loss of a perfect absorber with that gap, a film's efficiency would be 15.1%. With so indirect a gap a real film also absorbs with a phonon's help, as silicon does, and could be far more efficient.", "Spin–orbit coupling, which is left out, leaves little or no band gap, and may move the onsets too. A solar cell's efficiency could be far from this one.", "The remaining notes are on the crystal's structure and ground state.", "Spin–orbit coupling takes the ground state's density of states at the Fermi level from 0.00 to 0.06 per eV per atom."]}, "run_times": {"this_property": ["HSE06 single point with band energies (6 atoms, 72 k-points, bands at 9 k-points): 24 s on 16 vCPUs (AMD EPYC).", "r²SCAN+rVV10 single point with independent-particle optics (6 atoms, 192 k-points, 48-point k-mesh for the optics, 71 bands, k·p interpolation between the k-points): 33 s on 4 vCPUs (AMD EPYC).", "r²SCAN+rVV10 single point with independent-particle optics (6 atoms, 192 k-points, 1 k-point for the optics, 11 empty bands): 17 s on 4 vCPUs (AMD EPYC).", "Together these used 9.7 vCPU-minutes."]}}